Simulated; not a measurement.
{"material": "amorphous Lu₀.₇Y₀.₃O₁.₅ on GaN", "family": "amorphous insulators on GaN and silicon carbide", "design": {"channel": "GaN", "host": "Lu", "guest": "Y", "share": 0.3, "nitrogen": 0}, "what": "one periodic stack of amorphous Lu₀.₇Y₀.₃O₁.₅ and GaN(0001), with two interfaces", "formula": "Ga120Lu28Y12H18N120O69", "method": "Quenched from the melt with the learned potential PET-MAD, and partly relaxed in r²SCAN with the channel's inner planes held. The barriers use this stack's line-up, HSE06 edges for the channel, and dielectric-dependent PBE0 edges for the vibrating glass. The channel is two mirrored halves, whose backs are capped with hydrogen and face each other across a gap.", "check_against_measurements": {"summary": "Barriers for holes were compared with 18 photoemission values from three groups, mostly of simple oxides on GaN. A change of insulator within one group's values was 0.63 eV off, against 1.03 eV for predicting no change, but among the metal oxides alone it was hardly better than predicting no change. Barriers for electrons failed the same check (1.6 eV off, no better than no change), and oxynitrides, the interface's own dipole and the other properties are unchecked.", "properties": {"barrier for holes": {"bar": "missed, with an error in a change of 0.63 eV, where 0.5 was allowed and predicting no change gives 1.03", "least_change_taken_as_resolved": "0.65 eV"}}, "failed": {"barrier for electrons": "an error in a change of 1.63 eV, against a bar of 0.50 and 1.60 for predicting no change"}}, "known_limit": "Against 12 measured cases on GaN and SiC, ten of this method's conduction edges were within about 0.8 eV, as often high as low. MgO's was about 3 eV too low, and that of an oxide of Al and Ti 1.5 eV too high. So a change in the barrier for electrons between insulators was no better than predicting none.", "caveats": ["By our own rule, a cell is partly crystallised if its cations' strongest Bragg peak is over half a perfect crystal's. Glassy ones have 0.15 to 0.4 of it, and some lie between.", "The hybrid's gaps of these glasses can miss those of real films by about 2 eV either way. Silica's is 9.9 eV against a measured 8.9 (Afanas'ev and Stesmans, 2000), and MgO's barriers on GaN are 2.3 eV for holes and 0.1 for electrons, against a measured 1.2 and 2.8 (Supardan and colleagues, 2019)."], "quench_ps": 13.8, "partly_crystallised": false, "strongest_bragg_peak_of_the_cations": 0.258, "barriers_ev": {"electrons": 1.236, "holes": 1.362}, "r2scan_gap_at_one_k_point_ev": 2.267, "largest_force_left_ev_angstrom": 0.041, "structure_from_learned_potential": {"lattice_angstrom": [[9.567, 5.524, 0.0], [-9.567, 5.524, 0.0], [0.0, 0.0, 45.325]], "sites_fractional": [["Ga", 0.9931, 0.4985, 0.6178], ["Ga", 0.1659, 0.8307, 0.6185], ["Ga", 0.0071, 0.0071, 0.6197], ["Ga", 0.1676, 0.3446, 0.6205], ["Ga", 0.3348, 0.6713, 0.6176], ["Ga", 0.3314, 0.1742, 0.6187], ["Ga", 0.5053, 0.5051, 0.6199], ["Ga", 0.6647, 0.8359, 0.6194], ["Ga", 0.5046, 0.017, 0.6171], ["Ga", 0.6706, 0.3432, 0.621], ["Ga", 0.8397, 0.6805, 0.6192], ["Ga", 0.8348, 0.169, 0.6178], ["N", 0.1648, 0.6641, 0.6042], ["N", 0.3293, 0.0038, 0.6049], ["N", 0.1659, 0.1761, 0.605], ["N", 0.3386, 0.5057, 0.6053], ["N", 0.501, 0.8433, 0.6053], ["N", 0.5034, 0.3379, 0.6055], ["N", 0.6694, 0.673, 0.6048], ["N", 0.8354, 0.0001, 0.6056], ["N", 0.6732, 0.1796, 0.6044], ["N", 0.8316, 0.5089, 0.6051], ["N", 0.0063, 0.8419, 0.6046], ["N", 0.9998, 0.3355, 0.6042], ["Ga", 0.1663, 0.6661, 0.5613], ["Ga", 0.3322, 0.0004, 0.5617], ["Ga", 0.1662, 0.1679, 0.562], ["Ga", 0.3341, 0.5, 0.562], ["Ga", 0.5006, 0.8347, 0.5618], ["Ga", 0.5011, 0.3341, 0.5622], ["Ga", 0.667, 0.6673, 0.562], ["Ga", 0.8338, 0.9995, 0.5621], ["Ga", 0.6681, 0.1693, 0.5615], ["Ga", 0.8324, 0.5008, 0.5619], ["Ga", 0.0007, 0.8345, 0.5617], ["Ga", 0.0006, 0.3335, 0.5615], ["N", 0.0, 0.5, 0.5476], ["N", 0.1667, 0.8333, 0.5476], ["N", 0.0, 0.0, 0.5476], ["N", 0.1667, 0.3333, 0.5476], ["N", 0.3333, 0.6667, 0.5476], ["N", 0.3333, 0.1667, 0.5476], ["N", 0.5, 0.5, 0.5476], ["N", 0.6667, 0.8333, 0.5476], ["N", 0.5, 0.0, 0.5476], ["N", 0.6667, 0.3333, 0.5476], ["N", 0.8333, 0.6667, 0.5476], ["N", 0.8333, 0.1667, 0.5476], ["Ga", 0.0, 0.5, 0.5044], ["Ga", 0.1667, 0.8333, 0.5044], ["Ga", 0.0, 0.0, 0.5044], ["Ga", 0.1667, 0.3333, 0.5044], ["Ga", 0.3333, 0.6667, 0.5044], ["Ga", 0.3333, 0.1667, 0.5044], ["Ga", 0.5, 0.5, 0.5044], ["Ga", 0.6667, 0.8333, 0.5044], ["Ga", 0.5, 0.0, 0.5044], ["Ga", 0.6667, 0.3333, 0.5044], ["Ga", 0.8333, 0.6667, 0.5044], ["Ga", 0.8333, 0.1667, 0.5044], ["N", 0.1667, 0.6667, 0.4903], ["N", 0.3333, 1.0, 0.4903], ["N", 0.1667, 0.1667, 0.4903], ["N", 0.3333, 0.5, 0.4903], ["N", 0.5, 0.8333, 0.4903], ["N", 0.5, 0.3333, 0.4903], ["N", 0.6667, 0.6667, 0.4903], ["N", 0.8333, 1.0, 0.4903], ["N", 0.6667, 0.1667, 0.4903], ["N", 0.8333, 0.5, 0.4903], ["N", 0.0, 0.8333, 0.4903], ["N", 1.0, 0.3333, 0.4903], ["Ga", 0.1667, 0.6667, 0.4471], ["Ga", 0.3333, 1.0, 0.4471], ["Ga", 0.1667, 0.1667, 0.4471], ["Ga", 0.3333, 0.5, 0.4471], ["Ga", 0.5, 0.8333, 0.4471], ["Ga", 0.5, 0.3333, 0.4471], ["Ga", 0.6667, 0.6667, 0.4471], ["Ga", 0.8333, 1.0, 0.4471], ["Ga", 0.6667, 0.1667, 0.4471], ["Ga", 0.8333, 0.5, 0.4471], ["Ga", 0.0, 0.8333, 0.4471], ["Ga", 1.0, 0.3333, 0.4471], ["N", 0.0, 0.5, 0.433], ["N", 0.1667, 0.8333, 0.433], ["N", 0.0, 0.0, 0.433], ["N", 0.1667, 0.3333, 0.433], ["N", 0.3333, 0.6667, 0.433], ["N", 0.3333, 0.1667, 0.433], ["N", 0.5, 0.5, 0.433], ["N", 0.6667, 0.8333, 0.433], ["N", 0.5, 0.0, 0.433], ["N", 0.6667, 0.3333, 0.433], ["N", 0.8333, 0.6667, 0.433], ["N", 0.8333, 0.1667, 0.433], ["Ga", 0.0, 0.5, 0.3898], ["Ga", 0.1667, 0.8333, 0.3898], ["Ga", 0.0, 0.0, 0.3898], ["Ga", 0.1667, 0.3333, 0.3898], ["Ga", 0.3333, 0.6667, 0.3898], ["Ga", 0.3333, 0.1667, 0.3898], ["Ga", 0.5, 0.5, 0.3898], ["Ga", 0.6667, 0.8333, 0.3898], ["Ga", 0.5, 0.0, 0.3898], ["Ga", 0.6667, 0.3333, 0.3898], ["Ga", 0.8333, 0.6667, 0.3898], ["Ga", 0.8333, 0.1667, 0.3898], ["N", 0.1667, 0.6667, 0.3757], ["N", 0.3333, 1.0, 0.3757], ["N", 0.1667, 0.1667, 0.3757], ["N", 0.3333, 0.5, 0.3757], ["N", 0.5, 0.8333, 0.3757], ["N", 0.5, 0.3333, 0.3757], ["N", 0.6667, 0.6667, 0.3757], ["N", 0.8333, 1.0, 0.3757], ["N", 0.6667, 0.1667, 0.3757], ["N", 0.8333, 0.5, 0.3757], ["N", 0.0, 0.8333, 0.3757], ["N", 1.0, 0.3333, 0.3757], ["H", 0.3333, 1.0, 0.3532], ["H", 0.1667, 0.1667, 0.3532], ["H", 0.3333, 0.5, 0.3532], ["H", 0.5, 0.8333, 0.3532], ["H", 0.6667, 0.6667, 0.3532], ["H", 0.6667, 0.1667, 0.3532], ["H", 0.8333, 0.5, 0.3532], ["H", 0.0, 0.8333, 0.3532], ["H", 1.0, 0.3333, 0.3532], ["Ga", 0.998, 0.4887, 0.9982], ["Ga", 0.1665, 0.8355, 0.9995], ["Ga", 0.0015, 0.008, 0.9998], ["Ga", 0.172, 0.3344, 0.0019], ["Ga", 0.335, 0.6672, 0.9983], ["Ga", 0.332, 0.1635, 0.9988], ["Ga", 0.5013, 0.499, 0.9971], ["Ga", 0.6675, 0.8336, 0.0083], ["Ga", 0.5007, 0.0046, 0.9971], ["Ga", 0.667, 0.3338, 0.9996], ["Ga", 0.8406, 0.6674, 0.0027], ["Ga", 0.8262, 0.1638, 0.0008], ["N", 0.1651, 0.6643, 0.0123], ["N", 0.3341, 0.9982, 0.0138], ["N", 0.169, 0.1662, 0.0151], ["N", 0.3398, 0.505, 0.0137], ["N", 0.5005, 0.8366, 0.0132], ["N", 0.4991, 0.3344, 0.013], ["N", 0.667, 0.6645, 0.0137], ["N", 0.8327, 0.0009, 0.0154], ["N", 0.6628, 0.1665, 0.0146], ["N", 0.8366, 0.4973, 0.0145], ["N", 0.0033, 0.8405, 0.0145], ["N", 0.999, 0.3264, 0.0147], ["Ga", 0.1658, 0.666, 0.0561], ["Ga", 0.3336, 0.0001, 0.0567], ["Ga", 0.1676, 0.1664, 0.0575], ["Ga", 0.3349, 0.5012, 0.0569], ["Ga", 0.4976, 0.8343, 0.0575], ["Ga", 0.4996, 0.3332, 0.0564], ["Ga", 0.666, 0.6639, 0.058], ["Ga", 0.8356, 0.0023, 0.0585], ["Ga", 0.6656, 0.1665, 0.0572], ["Ga", 0.8341, 0.4983, 0.0572], ["Ga", 0.0017, 0.8353, 0.0574], ["Ga", 1.0, 0.3329, 0.0573], ["N", 0.0, 0.5, 0.0714], ["N", 0.1667, 0.8333, 0.0714], ["N", 0.0, 0.0, 0.0714], ["N", 0.1667, 0.3333, 0.0714], ["N", 0.3333, 0.6667, 0.0714], ["N", 0.3333, 0.1667, 0.0714], ["N", 0.5, 0.5, 0.0714], ["N", 0.6667, 0.8333, 0.0714], ["N", 0.5, 0.0, 0.0714], ["N", 0.6667, 0.3333, 0.0714], ["N", 0.8333, 0.6667, 0.0714], ["N", 0.8333, 0.1667, 0.0714], ["Ga", 0.0, 0.5, 0.1146], ["Ga", 0.1667, 0.8333, 0.1146], ["Ga", 0.0, 0.0, 0.1146], ["Ga", 0.1667, 0.3333, 0.1146], ["Ga", 0.3333, 0.6667, 0.1146], ["Ga", 0.3333, 0.1667, 0.1146], ["Ga", 0.5, 0.5, 0.1146], ["Ga", 0.6667, 0.8333, 0.1146], ["Ga", 0.5, 0.0, 0.1146], ["Ga", 0.6667, 0.3333, 0.1146], ["Ga", 0.8333, 0.6667, 0.1146], ["Ga", 0.8333, 0.1667, 0.1146], ["N", 0.1667, 0.6667, 0.1287], ["N", 0.3333, 1.0, 0.1287], ["N", 0.1667, 0.1667, 0.1287], ["N", 0.3333, 0.5, 0.1287], ["N", 0.5, 0.8333, 0.1287], ["N", 0.5, 0.3333, 0.1287], ["N", 0.6667, 0.6667, 0.1287], ["N", 0.8333, 1.0, 0.1287], ["N", 0.6667, 0.1667, 0.1287], ["N", 0.8333, 0.5, 0.1287], ["N", 0.0, 0.8333, 0.1287], ["N", 1.0, 0.3333, 0.1287], ["Ga", 0.1667, 0.6667, 0.1719], ["Ga", 0.3333, 1.0, 0.1719], ["Ga", 0.1667, 0.1667, 0.1719], ["Ga", 0.3333, 0.5, 0.1719], ["Ga", 0.5, 0.8333, 0.1719], ["Ga", 0.5, 0.3333, 0.1719], ["Ga", 0.6667, 0.6667, 0.1719], ["Ga", 0.8333, 1.0, 0.1719], ["Ga", 0.6667, 0.1667, 0.1719], ["Ga", 0.8333, 0.5, 0.1719], ["Ga", 0.0, 0.8333, 0.1719], ["Ga", 1.0, 0.3333, 0.1719], ["N", 0.0, 0.5, 0.186], ["N", 0.1667, 0.8333, 0.186], ["N", 0.0, 0.0, 0.186], ["N", 0.1667, 0.3333, 0.186], ["N", 0.3333, 0.6667, 0.186], ["N", 0.3333, 0.1667, 0.186], ["N", 0.5, 0.5, 0.186], ["N", 0.6667, 0.8333, 0.186], ["N", 0.5, 0.0, 0.186], ["N", 0.6667, 0.3333, 0.186], ["N", 0.8333, 0.6667, 0.186], ["N", 0.8333, 0.1667, 0.186], ["Ga", 0.0, 0.5, 0.2292], ["Ga", 0.1667, 0.8333, 0.2292], ["Ga", 0.0, 0.0, 0.2292], ["Ga", 0.1667, 0.3333, 0.2292], ["Ga", 0.3333, 0.6667, 0.2292], ["Ga", 0.3333, 0.1667, 0.2292], ["Ga", 0.5, 0.5, 0.2292], ["Ga", 0.6667, 0.8333, 0.2292], ["Ga", 0.5, 0.0, 0.2292], ["Ga", 0.6667, 0.3333, 0.2292], ["Ga", 0.8333, 0.6667, 0.2292], ["Ga", 0.8333, 0.1667, 0.2292], ["N", 0.1667, 0.6667, 0.2433], ["N", 0.3333, 1.0, 0.2433], ["N", 0.1667, 0.1667, 0.2433], ["N", 0.3333, 0.5, 0.2433], ["N", 0.5, 0.8333, 0.2433], ["N", 0.5, 0.3333, 0.2433], ["N", 0.6667, 0.6667, 0.2433], ["N", 0.8333, 1.0, 0.2433], ["N", 0.6667, 0.1667, 0.2433], ["N", 0.8333, 0.5, 0.2433], ["N", 0.0, 0.8333, 0.2433], ["N", 1.0, 0.3333, 0.2433], ["H", 0.3333, 1.0, 0.2658], ["H", 0.1667, 0.1667, 0.2658], ["H", 0.3333, 0.5, 0.2658], ["H", 0.5, 0.8333, 0.2658], ["H", 0.6667, 0.6667, 0.2658], ["H", 0.6667, 0.1667, 0.2658], ["H", 0.8333, 0.5, 0.2658], ["H", 0.0, 0.8333, 0.2658], ["H", 1.0, 0.3333, 0.2658], ["O", 0.5183, 0.5102, 0.9548], ["O", 0.4217, 0.9455, 0.7644], ["Y", 0.2115, 0.109, 0.8711], ["Lu", 0.4901, 0.6635, 0.6856], ["Y", 0.8198, 0.2938, 0.6885], ["Lu", 0.7169, 0.5601, 0.6853], ["O", 0.166, 0.375, 0.6607], ["O", 0.865, 0.7179, 0.6598], ["Lu", 0.3001, 0.611, 0.8718], ["Lu", 0.0541, 0.3786, 0.7485], ["Y", 0.1364, 0.557, 0.6839], ["O", 0.2222, 0.9389, 0.8456], ["O", 0.5332, 0.0633, 0.8948], ["O", 0.8783, 0.265, 0.9], ["O", 0.0761, 0.02, 0.7221], ["O", 0.1114, 0.7424, 0.7933], ["O", 0.3237, 0.1517, 0.9588], ["O", 0.9568, 0.4679, 0.6575], ["O", 0.9521, 0.6145, 0.9081], ["Lu", 0.4332, 0.6277, 0.8073], ["Lu", 0.5505, 0.9377, 0.8622], ["O", 0.9316, 0.3199, 0.8362], ["O", 0.6745, 0.3631, 0.6645], ["Lu", 0.6316, 0.4875, 0.8122], ["Lu", 0.6782, 0.1916, 0.9308], ["Lu", 0.0522, 0.8487, 0.6905], ["O", 0.8191, 0.1452, 0.6581], ["O", 0.3516, 0.6878, 0.9579], ["O", 0.2681, 0.517, 0.7183], ["O", 0.1925, 0.3329, 0.9622], ["O", 0.388, 0.1976, 0.901], ["O", 0.905, 0.8878, 0.7787], ["Lu", 0.9511, 0.0669, 0.7535], ["Lu", 0.7305, 0.7321, 0.7517], ["Lu", 0.3392, 0.0071, 0.9285], ["O", 0.3267, 0.2094, 0.6581], ["O", 0.7328, 0.725, 0.9133], ["O", 0.1536, 0.2614, 0.7654], ["Lu", 0.3956, 0.4589, 0.7446], ["Lu", 0.1505, 0.6547, 0.9386], ["O", 0.1623, 0.8362, 0.958], ["O", 0.8041, 0.1505, 0.9606], ["O", 0.5042, 0.0237, 0.9569], ["O", 0.1605, 0.7931, 0.6588], ["O", 0.3876, 0.7776, 0.8311], ["Y", 0.1775, 0.2214, 0.688], ["Y", 0.9645, 0.8547, 0.9352], ["O", 0.6057, 0.6416, 0.8323], ["O", 0.3984, 0.2721, 0.8413], ["Lu", 0.961, 0.6182, 0.7536], ["O", 0.2528, 0.4683, 0.8325], ["O", 0.3006, 0.0084, 0.7016], ["O", 0.8048, 0.1386, 0.7712], ["Y", 0.2731, 0.0727, 0.7442], ["Y", 0.8339, 0.9906, 0.6831], ["O", 0.518, 0.7045, 0.7649], ["Lu", 0.774, 0.2564, 0.8055], ["O", 0.6272, 0.1672, 0.7151], ["O", 0.1051, 0.1977, 0.8994], ["O", 0.8766, 0.6997, 0.7199], ["Y", 0.0008, 0.2446, 0.9383], ["Y", 0.3296, 0.3206, 0.9307], ["Y", 0.3695, 0.8831, 0.6801], ["O", 0.5593, 0.0922, 0.8287], ["Lu", 0.3489, 0.943, 0.809], ["O", 0.4427, 0.4374, 0.7889], ["O", 0.0248, 0.016, 0.6621], ["O", 0.2323, 0.553, 0.7764], ["Lu", 0.88, 0.4319, 0.8746], ["Y", 0.9518, 0.1708, 0.8634], ["O", 0.97, 0.2087, 0.713], ["O", 0.7226, 0.3873, 0.8371], ["O", 0.9568, 0.4613, 0.7202], ["O", 0.7653, 0.5782, 0.7762], ["Lu", 0.6236, 0.012, 0.7422], ["O", 0.5364, 0.5288, 0.6602], ["O", 0.8601, 0.6749, 0.9633], ["O", 0.521, 0.7544, 0.8842], ["O", 0.4798, 0.8296, 0.7127], ["O", 0.6518, 0.8291, 0.6607], ["O", 0.5826, 0.584, 0.7183], ["O", 0.9802, 0.0245, 0.9599], ["Lu", 0.4782, 0.2057, 0.6857], ["O", 0.9215, 0.7822, 0.8518], ["O", 0.94, 0.4358, 0.781], ["O", 0.0896, 0.5821, 0.8584], ["O", 0.338, 0.6808, 0.6591], ["Lu", 0.252, 0.2705, 0.8092], ["O", 0.2435, 0.0627, 0.7917], ["Y", 0.7277, 0.5246, 0.9312], ["Lu", 0.0947, 0.7673, 0.8746], ["Lu", 0.541, 0.2321, 0.8651], ["O", 0.688, 0.3626, 0.8983], ["O", 0.6752, 0.3437, 0.9594], ["Lu", 0.7312, 0.7736, 0.8668], ["O", 0.0157, 0.4591, 0.9585], ["O", 0.5037, 0.064, 0.6563], ["O", 0.7613, 0.925, 0.7286], ["O", 0.2656, 0.7599, 0.9], ["O", 0.3699, 0.2763, 0.721], ["O", 0.1358, 0.937, 0.9042], ["O", 0.1656, 0.7296, 0.7203], ["Lu", 0.0389, 0.8952, 0.8127], ["Lu", 0.3277, 0.7303, 0.7471], ["O", 0.3344, 0.5048, 0.9073], ["Lu", 0.1018, 0.5389, 0.8131], ["Lu", 0.4991, 0.6732, 0.9283], ["O", 0.0755, 0.1086, 0.8343], ["O", 0.7588, 0.9764, 0.859]]}, "structure_after_r2scan": {"lattice_angstrom": [[9.567, 5.524, 0.0], [-9.567, 5.524, 0.0], [0.0, 0.0, 45.325]], "sites_fractional": [["Ga", 0.9898, 0.4951, 0.6183], ["Ga", 0.1645, 0.8295, 0.6182], ["Ga", 0.005, 0.0041, 0.6192], ["Ga", 0.1651, 0.3411, 0.6194], ["Ga", 0.3323, 0.6684, 0.6179], ["Ga", 0.3298, 0.1707, 0.6186], ["Ga", 0.5034, 0.5024, 0.619], ["Ga", 0.664, 0.8343, 0.6191], ["Ga", 0.5004, 0.0112, 0.6184], ["Ga", 0.6666, 0.3384, 0.6211], ["Ga", 0.8373, 0.678, 0.619], ["Ga", 0.8328, 0.1657, 0.6182], ["N", 0.1621, 0.6611, 0.6045], ["N", 0.3285, 0.0016, 0.6047], ["N", 0.1649, 0.1735, 0.6047], ["N", 0.3366, 0.5037, 0.605], ["N", 0.4989, 0.84, 0.6055], ["N", 0.5013, 0.3347, 0.6052], ["N", 0.668, 0.6712, 0.6044], ["N", 0.8339, 0.9984, 0.6052], ["N", 0.6695, 0.1748, 0.6051], ["N", 0.8284, 0.5053, 0.6053], ["N", 0.0039, 0.8388, 0.6043], ["N", 0.9968, 0.333, 0.604], ["Ga", 0.1658, 0.6656, 0.5616], ["Ga", 0.3324, 0.0002, 0.5618], ["Ga", 0.1662, 0.1677, 0.5619], ["Ga", 0.3338, 0.5, 0.562], ["Ga", 0.5002, 0.8345, 0.562], ["Ga", 0.5008, 0.3336, 0.5621], ["Ga", 0.6671, 0.6673, 0.5618], ["Ga", 0.8337, 0.9995, 0.562], ["Ga", 0.6674, 0.1686, 0.562], ["Ga", 0.832, 0.5004, 0.5621], ["Ga", 0.0005, 0.8342, 0.5616], ["Ga", 0.9999, 0.3332, 0.5616], ["N", 0.0, 0.5, 0.5476], ["N", 0.1667, 0.8333, 0.5476], ["N", 0.0, 0.0, 0.5476], ["N", 0.1667, 0.3333, 0.5476], ["N", 0.3333, 0.6667, 0.5476], ["N", 0.3333, 0.1667, 0.5476], ["N", 0.5, 0.5, 0.5476], ["N", 0.6667, 0.8333, 0.5476], ["N", 0.5, 0.0, 0.5476], ["N", 0.6667, 0.3333, 0.5476], ["N", 0.8333, 0.6667, 0.5476], ["N", 0.8333, 0.1667, 0.5476], ["Ga", 0.0, 0.5, 0.5044], ["Ga", 0.1667, 0.8333, 0.5044], ["Ga", 0.0, 0.0, 0.5044], ["Ga", 0.1667, 0.3333, 0.5044], ["Ga", 0.3333, 0.6667, 0.5044], ["Ga", 0.3333, 0.1667, 0.5044], ["Ga", 0.5, 0.5, 0.5044], ["Ga", 0.6667, 0.8333, 0.5044], ["Ga", 0.5, 0.0, 0.5044], ["Ga", 0.6667, 0.3333, 0.5044], ["Ga", 0.8333, 0.6667, 0.5044], ["Ga", 0.8333, 0.1667, 0.5044], ["N", 0.1667, 0.6667, 0.4903], ["N", 0.3333, 1.0, 0.4903], ["N", 0.1667, 0.1667, 0.4903], ["N", 0.3333, 0.5, 0.4903], ["N", 0.5, 0.8333, 0.4903], ["N", 0.5, 0.3333, 0.4903], ["N", 0.6667, 0.6667, 0.4903], ["N", 0.8333, 1.0, 0.4903], ["N", 0.6667, 0.1667, 0.4903], ["N", 0.8333, 0.5, 0.4903], ["N", 0.0, 0.8333, 0.4903], ["N", 1.0, 0.3333, 0.4903], ["Ga", 0.1667, 0.6667, 0.4471], ["Ga", 0.3333, 1.0, 0.4471], ["Ga", 0.1667, 0.1667, 0.4471], ["Ga", 0.3333, 0.5, 0.4471], ["Ga", 0.5, 0.8333, 0.4471], ["Ga", 0.5, 0.3333, 0.4471], ["Ga", 0.6667, 0.6667, 0.4471], ["Ga", 0.8333, 1.0, 0.4471], ["Ga", 0.6667, 0.1667, 0.4471], ["Ga", 0.8333, 0.5, 0.4471], ["Ga", 0.0, 0.8333, 0.4471], ["Ga", 1.0, 0.3333, 0.4471], ["N", 0.0, 0.5, 0.433], ["N", 0.1667, 0.8333, 0.433], ["N", 0.0, 0.0, 0.433], ["N", 0.1667, 0.3333, 0.433], ["N", 0.3333, 0.6667, 0.433], ["N", 0.3333, 0.1667, 0.433], ["N", 0.5, 0.5, 0.433], ["N", 0.6667, 0.8333, 0.433], ["N", 0.5, 0.0, 0.433], ["N", 0.6667, 0.3333, 0.433], ["N", 0.8333, 0.6667, 0.433], ["N", 0.8333, 0.1667, 0.433], ["Ga", 0.0, 0.5, 0.3898], ["Ga", 0.1667, 0.8333, 0.3898], ["Ga", 0.0, 0.0, 0.3898], ["Ga", 0.1667, 0.3333, 0.3898], ["Ga", 0.3333, 0.6667, 0.3898], ["Ga", 0.3333, 0.1667, 0.3898], ["Ga", 0.5, 0.5, 0.3898], ["Ga", 0.6667, 0.8333, 0.3898], ["Ga", 0.5, 0.0, 0.3898], ["Ga", 0.6667, 0.3333, 0.3898], ["Ga", 0.8333, 0.6667, 0.3898], ["Ga", 0.8333, 0.1667, 0.3898], ["N", 0.1667, 0.6667, 0.3757], ["N", 0.3333, 1.0, 0.3757], ["N", 0.1667, 0.1667, 0.3757], ["N", 0.3333, 0.5, 0.3757], ["N", 0.5, 0.8333, 0.3757], ["N", 0.5, 0.3333, 0.3757], ["N", 0.6667, 0.6667, 0.3757], ["N", 0.8333, 1.0, 0.3757], ["N", 0.6667, 0.1667, 0.3757], ["N", 0.8333, 0.5, 0.3757], ["N", 0.0, 0.8333, 0.3757], ["N", 1.0, 0.3333, 0.3757], ["H", 0.3333, 1.0, 0.3532], ["H", 0.1667, 0.1667, 0.3532], ["H", 0.3333, 0.5, 0.3532], ["H", 0.5, 0.8333, 0.3532], ["H", 0.6667, 0.6667, 0.3532], ["H", 0.6667, 0.1667, 0.3532], ["H", 0.8333, 0.5, 0.3532], ["H", 0.0, 0.8333, 0.3532], ["H", 1.0, 0.3333, 0.3532], ["Ga", 0.9974, 0.4851, 0.9985], ["Ga", 0.1667, 0.8318, 0.9995], ["Ga", 0.0016, 0.0043, 0.9999], ["Ga", 0.172, 0.3314, 0.0017], ["Ga", 0.3351, 0.6645, 0.9986], ["Ga", 0.3312, 0.1595, 0.999], ["Ga", 0.5005, 0.4951, 0.9971], ["Ga", 0.668, 0.8319, 0.0082], ["Ga", 0.501, 0.002, 0.9976], ["Ga", 0.6669, 0.3308, 0.9998], ["Ga", 0.8405, 0.6645, 0.0025], ["Ga", 0.8265, 0.1607, 0.001], ["N", 0.165, 0.661, 0.0125], ["N", 0.3339, 0.9951, 0.014], ["N", 0.169, 0.1635, 0.0152], ["N", 0.3398, 0.502, 0.0137], ["N", 0.5005, 0.8339, 0.0135], ["N", 0.4989, 0.3312, 0.0131], ["N", 0.6669, 0.6621, 0.0135], ["N", 0.8334, 0.9984, 0.0156], ["N", 0.6636, 0.1643, 0.0148], ["N", 0.8364, 0.4947, 0.0146], ["N", 0.0035, 0.8372, 0.0144], ["N", 0.9994, 0.3234, 0.0148], ["Ga", 0.1657, 0.6656, 0.0562], ["Ga", 0.3334, 0.9997, 0.0567], ["Ga", 0.1675, 0.1662, 0.0574], ["Ga", 0.3347, 0.5006, 0.0568], ["Ga", 0.4976, 0.8341, 0.0575], ["Ga", 0.4994, 0.3327, 0.0564], ["Ga", 0.6659, 0.6635, 0.0578], ["Ga", 0.8356, 0.0021, 0.0585], ["Ga", 0.6657, 0.1664, 0.0572], ["Ga", 0.834, 0.4981, 0.0572], ["Ga", 0.0017, 0.835, 0.0572], ["Ga", 0.0001, 0.3325, 0.0573], ["N", 0.0, 0.5, 0.0714], ["N", 0.1667, 0.8333, 0.0714], ["N", 0.0, 0.0, 0.0714], ["N", 0.1667, 0.3333, 0.0714], ["N", 0.3333, 0.6667, 0.0714], ["N", 0.3333, 0.1667, 0.0714], ["N", 0.5, 0.5, 0.0714], ["N", 0.6667, 0.8333, 0.0714], ["N", 0.5, 0.0, 0.0714], ["N", 0.6667, 0.3333, 0.0714], ["N", 0.8333, 0.6667, 0.0714], ["N", 0.8333, 0.1667, 0.0714], ["Ga", 0.0, 0.5, 0.1146], ["Ga", 0.1667, 0.8333, 0.1146], ["Ga", 0.0, 0.0, 0.1146], ["Ga", 0.1667, 0.3333, 0.1146], ["Ga", 0.3333, 0.6667, 0.1146], ["Ga", 0.3333, 0.1667, 0.1146], ["Ga", 0.5, 0.5, 0.1146], ["Ga", 0.6667, 0.8333, 0.1146], ["Ga", 0.5, 0.0, 0.1146], ["Ga", 0.6667, 0.3333, 0.1146], ["Ga", 0.8333, 0.6667, 0.1146], ["Ga", 0.8333, 0.1667, 0.1146], ["N", 0.1667, 0.6667, 0.1287], ["N", 0.3333, 1.0, 0.1287], ["N", 0.1667, 0.1667, 0.1287], ["N", 0.3333, 0.5, 0.1287], ["N", 0.5, 0.8333, 0.1287], ["N", 0.5, 0.3333, 0.1287], ["N", 0.6667, 0.6667, 0.1287], ["N", 0.8333, 1.0, 0.1287], ["N", 0.6667, 0.1667, 0.1287], ["N", 0.8333, 0.5, 0.1287], ["N", 0.0, 0.8333, 0.1287], ["N", 1.0, 0.3333, 0.1287], ["Ga", 0.1667, 0.6667, 0.1719], ["Ga", 0.3333, 1.0, 0.1719], ["Ga", 0.1667, 0.1667, 0.1719], ["Ga", 0.3333, 0.5, 0.1719], ["Ga", 0.5, 0.8333, 0.1719], ["Ga", 0.5, 0.3333, 0.1719], ["Ga", 0.6667, 0.6667, 0.1719], ["Ga", 0.8333, 1.0, 0.1719], ["Ga", 0.6667, 0.1667, 0.1719], ["Ga", 0.8333, 0.5, 0.1719], ["Ga", 0.0, 0.8333, 0.1719], ["Ga", 1.0, 0.3333, 0.1719], ["N", 0.0, 0.5, 0.186], ["N", 0.1667, 0.8333, 0.186], ["N", 0.0, 0.0, 0.186], ["N", 0.1667, 0.3333, 0.186], ["N", 0.3333, 0.6667, 0.186], ["N", 0.3333, 0.1667, 0.186], ["N", 0.5, 0.5, 0.186], ["N", 0.6667, 0.8333, 0.186], ["N", 0.5, 0.0, 0.186], ["N", 0.6667, 0.3333, 0.186], ["N", 0.8333, 0.6667, 0.186], ["N", 0.8333, 0.1667, 0.186], ["Ga", 0.0, 0.5, 0.2292], ["Ga", 0.1667, 0.8333, 0.2292], ["Ga", 0.0, 0.0, 0.2292], ["Ga", 0.1667, 0.3333, 0.2292], ["Ga", 0.3333, 0.6667, 0.2292], ["Ga", 0.3333, 0.1667, 0.2292], ["Ga", 0.5, 0.5, 0.2292], ["Ga", 0.6667, 0.8333, 0.2292], ["Ga", 0.5, 0.0, 0.2292], ["Ga", 0.6667, 0.3333, 0.2292], ["Ga", 0.8333, 0.6667, 0.2292], ["Ga", 0.8333, 0.1667, 0.2292], ["N", 0.1667, 0.6667, 0.2433], ["N", 0.3333, 1.0, 0.2433], ["N", 0.1667, 0.1667, 0.2433], ["N", 0.3333, 0.5, 0.2433], ["N", 0.5, 0.8333, 0.2433], ["N", 0.5, 0.3333, 0.2433], ["N", 0.6667, 0.6667, 0.2433], ["N", 0.8333, 1.0, 0.2433], ["N", 0.6667, 0.1667, 0.2433], ["N", 0.8333, 0.5, 0.2433], ["N", 0.0, 0.8333, 0.2433], ["N", 1.0, 0.3333, 0.2433], ["H", 0.3333, 1.0, 0.2658], ["H", 0.1667, 0.1667, 0.2658], ["H", 0.3333, 0.5, 0.2658], ["H", 0.5, 0.8333, 0.2658], ["H", 0.6667, 0.6667, 0.2658], ["H", 0.6667, 0.1667, 0.2658], ["H", 0.8333, 0.5, 0.2658], ["H", 0.0, 0.8333, 0.2658], ["H", 1.0, 0.3333, 0.2658], ["O", 0.5163, 0.5002, 0.9548], ["O", 0.4223, 0.9153, 0.767], ["Y", 0.206, 0.0893, 0.871], ["Lu", 0.4952, 0.6648, 0.6844], ["Y", 0.8105, 0.2804, 0.6891], ["Lu", 0.7107, 0.5477, 0.6844], ["O", 0.1594, 0.3656, 0.6596], ["O", 0.8582, 0.7105, 0.6596], ["Lu", 0.2931, 0.5922, 0.8716], ["Lu", 0.0514, 0.3605, 0.7476], ["Y", 0.1301, 0.5392, 0.6841], ["O", 0.2159, 0.9191, 0.8453], ["O", 0.5292, 0.0478, 0.8958], ["O", 0.8759, 0.2497, 0.9005], ["O", 0.0491, 0.0045, 0.7193], ["O", 0.0975, 0.7142, 0.7919], ["O", 0.3222, 0.1414, 0.9591], ["O", 0.9494, 0.4589, 0.6579], ["O", 0.9488, 0.5971, 0.9083], ["Lu", 0.428, 0.6111, 0.8074], ["Lu", 0.545, 0.9186, 0.8636], ["O", 0.9241, 0.2984, 0.8368], ["O", 0.6639, 0.3485, 0.6647], ["Lu", 0.6181, 0.4619, 0.812], ["Lu", 0.6774, 0.1817, 0.9314], ["Lu", 0.0405, 0.8343, 0.6908], ["O", 0.8192, 0.1388, 0.6582], ["O", 0.3488, 0.6776, 0.9581], ["O", 0.2469, 0.486, 0.7188], ["O", 0.192, 0.3241, 0.9622], ["O", 0.3824, 0.182, 0.9009], ["O", 0.9034, 0.8675, 0.7775], ["Lu", 0.9291, 0.0446, 0.7547], ["Lu", 0.7217, 0.7116, 0.7512], ["Lu", 0.338, 0.9954, 0.9288], ["O", 0.3234, 0.1988, 0.6581], ["O", 0.7341, 0.7148, 0.9133], ["O", 0.1415, 0.2266, 0.7648], ["Lu", 0.3931, 0.4521, 0.744], ["Lu", 0.146, 0.6435, 0.9387], ["O", 0.1619, 0.8272, 0.9582], ["O", 0.8031, 0.1396, 0.961], ["O", 0.504, 0.0164, 0.9575], ["O", 0.1561, 0.7942, 0.6582], ["O", 0.3841, 0.7595, 0.8318], ["Y", 0.1739, 0.2155, 0.6864], ["Y", 0.9624, 0.8473, 0.935], ["O", 0.6017, 0.6226, 0.8316], ["O", 0.3943, 0.2524, 0.8406], ["Lu", 0.9451, 0.5922, 0.7542], ["O", 0.2464, 0.4478, 0.8324], ["O", 0.2883, 0.9991, 0.7052], ["O", 0.7841, 0.1065, 0.7731], ["Y", 0.2398, 0.0739, 0.7448], ["Y", 0.8369, 0.9858, 0.684], ["O", 0.5101, 0.6782, 0.7644], ["Lu", 0.765, 0.2337, 0.8064], ["O", 0.6181, 0.1512, 0.7155], ["O", 0.0983, 0.1752, 0.9], ["O", 0.8682, 0.6801, 0.7198], ["Y", 0.9994, 0.2309, 0.9387], ["Y", 0.3268, 0.3062, 0.9307], ["Y", 0.3521, 0.8688, 0.6829], ["O", 0.5544, 0.0748, 0.8301], ["Lu", 0.351, 0.9314, 0.8096], ["O", 0.4316, 0.4137, 0.7882], ["O", 0.0218, 0.0102, 0.6608], ["O", 0.2265, 0.5298, 0.7766], ["Lu", 0.8753, 0.4138, 0.8748], ["Y", 0.947, 0.1515, 0.8641], ["O", 0.9536, 0.1928, 0.7136], ["O", 0.7169, 0.3689, 0.8373], ["O", 0.9512, 0.4456, 0.7207], ["O", 0.7491, 0.5514, 0.7753], ["Lu", 0.6111, 0.9913, 0.7421], ["O", 0.534, 0.5241, 0.659], ["O", 0.8603, 0.6681, 0.9631], ["O", 0.5167, 0.7322, 0.8838], ["O", 0.4661, 0.8089, 0.7137], ["O", 0.6545, 0.8281, 0.6602], ["O", 0.5762, 0.5719, 0.7168], ["O", 0.9798, 0.0165, 0.9599], ["Lu", 0.468, 0.1909, 0.6876], ["O", 0.9184, 0.7665, 0.8518], ["O", 0.9289, 0.4093, 0.7808], ["O", 0.0832, 0.5635, 0.858], ["O", 0.3327, 0.6731, 0.6595], ["Lu", 0.2444, 0.2541, 0.8096], ["O", 0.2409, 0.0428, 0.7918], ["Y", 0.7289, 0.5154, 0.9311], ["Lu", 0.0898, 0.7495, 0.8747], ["Lu", 0.5365, 0.2152, 0.8657], ["O", 0.6838, 0.3492, 0.8986], ["O", 0.676, 0.3361, 0.9596], ["Lu", 0.7264, 0.7549, 0.8666], ["O", 0.0134, 0.4502, 0.9591], ["O", 0.49, 0.0463, 0.6578], ["O", 0.7477, 0.9035, 0.7284], ["O", 0.2627, 0.7418, 0.8998], ["O", 0.3597, 0.2687, 0.7196], ["O", 0.1342, 0.9206, 0.9042], ["O", 0.1624, 0.7143, 0.7184], ["Lu", 0.0352, 0.8747, 0.8122], ["Lu", 0.3133, 0.7115, 0.7479], ["O", 0.3264, 0.4874, 0.9076], ["Lu", 0.092, 0.5172, 0.8126], ["Lu", 0.4913, 0.6571, 0.9285], ["O", 0.0693, 0.0888, 0.8345], ["O", 0.7542, 0.9584, 0.8601]]}, "definitions": "The barrier for holes is the channel's valence edge less the insulator's, and that for electrons is the insulator's conduction edge less the channel's. By our own rule, the glass's valence edge passes over one filled level for every 20 anions, which in oxides usually puts it 0.2 to 0.7 eV under the highest, and with nitrogen can put it further. Its conduction edge passes over up to as many empty levels that are spread over fewer than ten atoms.", "run_times": ["r²SCAN and HSE06 on the channel's crystal (4 atoms): 11 s on 16 vCPUs (Intel Xeon).", "melt, quench and vibrations of the glass with PET-MAD, 6 runs (100 atoms): 1,653 to 2,223 s each on 4 vCPUs (AMD EPYC).", "r²SCAN relaxation of the glass in the DFT code, 6 runs (100 atoms): 306 to 898 s each on 16 vCPUs (AMD EPYC, Intel Xeon).", "levels of the glass in the DFT code, once with HSE06 and twice with dielectric-dependent PBE0, 6 runs (100 atoms): 467 to 978 s each on 16 vCPUs (AMD EPYC, Intel Xeon).", "melt and quench of the insulator on the channel with PET-MAD, 10 runs (277 atoms): 701 to 1,663 s each on 16 vCPUs (AMD EPYC, Intel Xeon).", "r²SCAN relaxation of the stack in the DFT code, 10 runs (367 atoms): 334 to 920 s each on 16 vCPUs (AMD EPYC, Intel Xeon)."]}